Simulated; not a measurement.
{"formula": "KCdZnCl5", "space_group": "C2/c", "property": "electric field gradients and quadrupole couplings", "method": {"name": "r²SCAN+rVV10", "program": "dft", "known_error": "In our tests on 74 crystals, 83 quadrupole couplings of various elements lay typically 10% from the measured ones, and within 25% four times in five, though small ones can be far off."}, "notes": ["The gradients are for atoms at rest. Vzz is the tensor's principal value of largest size. A coupling is the size of eQVzz/h, for the isotope's tabulated quadrupole moment Q (Stone, IAEA, INDC(NDS)-0833, 2021). A site's number counts its element's sites in the structure's order.", "The remaining notes are on the crystal's structure and ground state.", "The gap of a halide in r²SCAN+rVV10 is typically 25 to 35% too narrow, by our tests."], "caution": "Some of these results are doubtful; see the notes after them.", "values": {"sites": {"K": {"Vzz_1e21_V_per_m2": 1.97, "asymmetry": 0.03, "isotope": "39K", "quadrupole_coupling_size_MHz": 2.88, "highest_NQR_line_MHz": 1.44}, "Cd": {"Vzz_1e21_V_per_m2": -8.94, "asymmetry": 0.27}, "Zn": {"Vzz_1e21_V_per_m2": -1.25, "asymmetry": 0.89, "isotope": "67Zn", "quadrupole_coupling_size_MHz": 3.7, "highest_NQR_line_MHz": 0.997}, "Cl1": {"Vzz_1e21_V_per_m2": 11.8, "asymmetry": 0.62, "Vzz_axis": "along c", "isotope": "35Cl", "quadrupole_coupling_size_MHz": 23.3, "highest_NQR_line_MHz": 12.4}, "Cl2": {"Vzz_1e21_V_per_m2": 10.4, "asymmetry": 0.53, "Vzz_axis": "at 17° to its shortest bond (to Zn)", "isotope": "35Cl", "quadrupole_coupling_size_MHz": 20.6, "highest_NQR_line_MHz": 10.7}, "Cl3": {"Vzz_1e21_V_per_m2": 10.9, "asymmetry": 0.35, "Vzz_axis": "at 13° to its shortest bond (to Zn)", "isotope": "35Cl", "quadrupole_coupling_size_MHz": 21.6, "highest_NQR_line_MHz": 11.0}}}, "structure": {"cell": {"a": 8.601, "b": 11.586, "c": 9.144, "beta": 112.27}, "sites": [["K", "4e", 0, 0.3518, 0.25], ["Cd", "4a", 0, 0, 0], ["Zn", "4e", 0, 0.6852, 0.25], ["Cl", "4e", 0, 0.0875, 0.25], ["Cl", "8f", 0.1237, 0.2068, 0.6192], ["Cl", "8f", 0.1805, 0.4286, 0.9443]], "relaxed_in": "r²SCAN+rVV10", "starting_structure": "a calculated one from the Alexandria database"}, "ground_state": {"method": "r²SCAN+rVV10", "program": "dft", "energy_above_hull_meV_per_atom": 13, "magnetic_order": "none"}, "notes_on_the_results": {"notes": ["By Löwdin's projections, Cl1's p orbital along the axis of Vzz holds 1.79 electrons, and the two across it 1.95 each on average; Cl2's p orbital along the axis of Vzz holds 1.81 electrons, and the two across it 1.94 each on average; Cl3's p orbital along the axis of Vzz holds 1.81 electrons, and the two across it 1.95 each on average. These counts move charge from anions to cations, so they compare only between sites with like neighbours, and to about 0.03 electron. In our tests an imbalance of under 0.2 electron followed the gradient poorly.", "Where the asymmetry is near 1, Vzz's sign and axis say little."]}, "run_times": {"this_property": ["r²SCAN+rVV10 single point with electric field gradients (16 atoms, 100 k-points): 17 s on 16 vCPUs (Intel Xeon).", "r²SCAN+rVV10 single point (16 atoms, 100 k-points): 24 s on 16 vCPUs (Intel Xeon).", "Together these used 11 vCPU-minutes."]}}